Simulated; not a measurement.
{"formula": "Zn0.938Cu0.062O", "space_group": "P6_3mc", "property": "random alloy", "of": {"alloy": "Zn1-xCuxO", "x": 0.062}, "method": {"name": "r²SCAN on a special quasirandom cell of 64 atoms, at 0 K and without the entropy of mixing; the gap is HSE06's without spin–orbit coupling, from that cell's highest filled level to its lowest empty one", "program": "The DFT code, and icet 4.0 for the arrangement", "known_error": "In our tests on nine magnetic oxides of copper, HSE06's gap was always wider than the measured one, by 1.4 eV on average."}, "notes": ["The gap is that of one small arrangement, whose outermost levels may lie on a few atoms, so it can differ in a larger cell.", "In our tests two codes' mixing energies differed by up to 1.3 meV per atom, which here would be 0.04 eV in the interaction parameter.", "The cell's spins were started in the ferromagnetic order that was found for CuO. No other start was tried, so a lower state may exist, and a real alloy's spins may be disordered. The mixing energy is taken from each end member's own lowest state, which for ZnO has no moments.", "Without a U, r²SCAN's gap in a compound with moments on an open d shell can be several times too narrow, or missing.", "HSE06 can hold up the moments of an open d shell, and open a false gap in a compound that is really a metal, or make a real gap far too wide.", "r²SCAN can choose the wrong magnetic order for an end member, or give one to a crystal that really has none.", "The cell holds only 2 Cu atoms, so it is a rough stand-in for a random alloy.", "The distances are means over each shared site's 4 nearest atoms.", "The formation energy is relative to fcc Cu, hcp Zn and O₂ molecules.", "Our list of phases has no other structure of this formula, so none was compared."], "structure": {"cell": {"a": 3.235, "c": 5.201}, "sites": [[{"Zn": 0.938, "Cu": 0.062}, "2b", "1/3", "2/3", 0], ["O", "2b", "1/3", "2/3", 0.3809]], "relaxed_in": "r²SCAN", "starting_structure": "one between the relaxed ZnO and CuO, both begun in the structure of ZnO, which is a measured one from the Crystallography Open Database"}, "values": {"band_gap_eV": 2.39, "mixing_energy_meV_per_atom": 10.5, "interaction_parameter_eV_per_shared_site": 0.358, "formation_energy_eV_per_atom": -1.557, "net_spin_moment_μB_per_atom": 0.03, "mean_sizes_of_spin_moments_in_atomic_spheres_μB": {"Cu": 0.65}, "density_g_per_cm3": 5.73, "volume_Å3_per_atom": 11.78, "volume_above_vegards_law_percent": 0.1, "mean_nearest_neighbour_distances_Å": {"Zn–O": 1.97, "Cu–O": 1.98}}, "ground_state": {"method": "r²SCAN", "program": "dft", "energy_above_hull_meV_per_atom": 25}, "notes_on_the_results": {"notes": ["Among measured and predicted phases the hull is of ZnO (P6_3mc) and CuO (C2/c), and lies 15 meV per atom below the end members in this structure, from which the mixing energy is taken.", "The structure is the supercell's average, in ZnO's symmetry, and the atoms lie up to 0.18 Å from its sites. A learned potential took the relaxation's first steps, and DFT finished it."]}, "run_times": {"this_property": ["r²SCAN single point, 18 runs: from 3 s (4 atoms, 600 k-points, light settings) to 11 s (8 atoms, 300 k-points, spin-polarised, light settings) on 4 vCPUs, summing to 1.9 min.", "r²SCAN single point, 4 runs (spin-polarised): from 11 s (16 atoms, 216 k-points, light settings) to 22 s (8 atoms, 3,087 k-points) on 16 vCPUs (AMD EPYC), summing to 67 s.", "r²SCAN single point (64 atoms, 6×6×6 k-mesh, spin-polarised): 7.2 min on 32 vCPUs (AMD EPYC).", "r²SCAN relaxation, 4 runs (4 atoms): from 5 s (245 k-points, 4 steps) to 7 s (1,008 k-points, spin-polarised, 5 steps) on 4 vCPUs, summing to 23 s.", "r²SCAN relaxation, 5 runs (spin-polarised): from 11 s (8 atoms, 576 k-points, 5 steps) to 8.1 min (64 atoms, 4×4×4 k-mesh, 6 steps) on 16 vCPUs (AMD EPYC), summing to 9.6 min.", "r²SCAN single point with band energies, 3 runs (4 atoms): from 4 s (245 k-points, bands at 3 k-points) to 20 s (6,174 k-points, bands at 3 k-points, spin-polarised) on 4 vCPUs, summing to 30 s.", "r²SCAN single point with band energies (4 atoms, 6,174 k-points, bands at 348 k-points, spin-polarised): 13 s on 16 vCPUs (AMD EPYC).", "r²SCAN single point with band energies, 2 runs (64 atoms, 6×6×6 k-mesh, spin-polarised): 7.4 min (bands at 45 k-points) and 9.3 min (bands at 126 k-points) on 32 vCPUs (AMD EPYC).", "The learned potential PET-MAD, first guess at the structure, which DFT may not use (4 atoms): 12 s on 4 vCPUs (AMD EPYC).", "The learned potential PET-OMat, relaxations of the shaken end members, with the choice of their supercell (64 atoms): 16 s on 4 vCPUs (Intel Xeon).", "icet and the learned potential PET-OMat, search for a special quasirandom structure, and its relaxation to start DFT from (64 atoms): 24 s on 4 vCPUs (Intel Xeon).", "HSE06 single point with band energies (64 atoms, 8 k-points, bands at 3 k-points, spin-polarised): 4.1 min on 32 vCPUs (AMD EPYC).", "Together these used 18 vCPU-hours.", "Its runs, timed or not, include those on its pure end members."]}}